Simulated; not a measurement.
{"formula": "CaIn2S4", "space_group": "Cccm", "property": "point defect", "of": {"defect": "interstitial S"}, "method": {"name": "HSE06 supercell at one k-point, with the atoms held where r²SCAN left them after a search in PBEsol, and corrected for its size", "program": "VASP 6.6.1, with our DFT code for the band gap and the permittivities, and pydefect 0.10.1 for the correction"}, "notes": ["Charges from +4 to −2 were calculated, in a supercell of 56 atoms whose images lie 12.1 Å apart. There, at one mean-value k-point, away from Γ, VASP relaxed 19 defect structures with PBEsol, and then, with r²SCAN, the best at each charge that the defect held. A relaxation stops, often at its first step in the second functional, once it is predicted to gain under 4 meV more in the first or 8 meV in the second, and that gain is counted. One that runs out of steps may have up to 50 meV left. The size correction (after Kumagai and Oba) uses a static permittivity of 10.2 to 14.9 by axis.", "VASP then ran HSE06 on six of the defect's structures and on the perfect cell, with the atoms held. Those are the states that were stable in r²SCAN or might become so, and the hybrid hasn't tested any other charge. The valence-band top is the perfect cell's highest level, moved by r²SCAN's step from its k-point to the true top, and the gap of 3.1 eV is HSE06's by our DFT code.", "Only its likeliest places were calculated, so a lower one may have been missed. Only the nearest neighbours are listed, so longer bonds may be left out.", "The remaining notes are on the crystal's structure and ground state.", "The gap in r²SCAN is typically 20 to 30% too narrow, by our tests."], "caution": "Some of these results are doubtful; see the notes after them.", "structure": {"cell": {"a": 6.544, "b": 10.208, "c": 10.259}, "sites": [["Ca", "4a", 0, 0, 0.25], ["In", "8l", 0.0036, 0.2813, 0], ["S", "8k", 0.25, 0.25, 0.1818], ["S", "8l", 0.2117, 0.9292, 0]], "relaxed_in": "r²SCAN", "starting_structure": "a calculated one from the Open Quantum Materials Database"}, "values": {"host_band_gap_eV": 3.11, "stable_charges": [2, 0, -2], "transition_levels": [{"charges": "+2/0", "above_valence_band_eV": 0.96, "below_conduction_band_eV": 2.15}, {"charges": "0/-2", "above_valence_band_eV": 1.94, "below_conduction_band_eV": 1.17}]}, "ground_state": {"method": "r²SCAN", "program": "our DFT code", "energy_above_hull_meV_per_atom": 41, "magnetic_order": "none"}, "notes_on_the_results": {"notes": ["As the Fermi level rises through the gap, the defect's charge goes from +2 to 0, then −2. (+2/0) lies 0.96 eV above the valence-band top and 2.15 eV below the conduction-band bottom. It takes more than one electron at once (negative U), and there the charge +1 lies 0.16 eV higher. (0/−2) lies 1.94 eV above the valence-band top and 1.17 eV below the conduction-band bottom. It takes more than one electron at once (negative U), and there the charge −1 lies 0.71 eV higher.", "Counting from the valence-band top, the study from r²SCAN's energies, in the same gap, has (+2/0) at 0.93 eV; (0/−2) at 1.82 eV.", "At a charge of −2, it has 2 In at 2.58 Å and 2 Ca at 2.85 Å. At a charge of 0, it has 1 S at 2.04 Å and 1 In at 2.46 Å, and one S atom has moved 1.0 Å away from it. At a charge of +2, it has 2 S at 2.05 to 2.13 Å, and 2 In atoms have moved 0.8 to 1.1 Å away from it.", "At a charge of +4 at least one starting structure didn't settle, or rearranged the whole cell, and is left out.", "HSE06 often makes so wide a gap too narrow, by a few tenths of an eV or, in the widest, by over 2 eV, so levels may lie further from one edge or both than is given, and one just inside the true gap may be missed."], "on_the_method": {"known_error": "This sort of defect wasn't checked systematically, but donors' levels deeper than 0.1 eV were 0.3 eV from measured ones on average, and anion vacancies' 0.5 eV."}}, "run_times": {"this_property": ["Our DFT code, r²SCAN single point (14 atoms, 32 k-points): 16 s on 4 vCPUs (Intel Xeon).", "Our DFT code, HSE06 single point with band energies (14 atoms, 32 k-points, bands at 4 k-points): 4.3 min on 16 vCPUs (Intel Xeon).", "Our DFT code, r²SCAN single point with band energies (14 atoms, 75 k-points, bands at 4 k-points): 28 s on 4 vCPUs (Intel Xeon).", "Our DFT code, r²SCAN DFPT Γ-point phonons, permittivity and Born charges with their ground state (14 atoms, 48 k-points, further k-points of its own for the field's response): 32 s on 16 vCPUs (AMD EPYC).", "pydefect, finite-size charge corrections, 26 runs: 2 to 4 s each on 4 vCPUs, summing to 71 s.", "Its runs, timed or not, include those on the perfect crystal, and the semilocal search for the defect's structures."]}}